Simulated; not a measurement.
{"formula": "CuMg(SO4)2", "space_group": "P2_1/c", "property": "band gap and magnetic moments under pressure", "method": {"name": "r²SCAN, from cells of slightly less and more volume with the shape and atoms relaxed, at 0 K", "program": "dft", "known_error": "In our tests of r²SCAN on nine mostly stiff crystals without moments, the gap's dE/d ln V was on average 1.0 eV from the measured one and its dE/dP 7 meV per GPa, though a soft crystal's error per GPa can be many times that, and those tests say nothing of a magnet's slopes."}, "notes": ["The remaining notes are on the crystal's structure and ground state.", "r²SCAN can choose the wrong magnetic order, or give one to a crystal that really has none."], "caution": "Some of these results are doubtful; see the notes after them.", "values": {"gap_slope_with_pressure_meV_per_GPa": 0.0, "gap_slope_with_log_volume_eV": 0.0, "least_direct_gap_slope_with_log_volume_eV": -0.36, "log_moment_slope_with_log_volume": -0.02, "hydrostatic_bulk_modulus_GPa": 57.7}, "structure": {"cell": {"a": 4.889, "b": 8.413, "c": 7.909, "beta": 121.6}, "sites": [["Cu", "2a", 0, 0, 0], ["Mg", "2d", 0.5, 0, 0.5], ["S", "4e", 0.1845, 0.1826, 0.7261], ["O", "4e", 0.1268, 0.6389, 0.9448], ["O", "4e", 0.191, 0.1376, 0.2441], ["O", "4e", 0.2373, 0.1206, 0.9156], ["O", "4e", 0.4502, 0.1301, 0.7047]], "relaxed_in": "r²SCAN", "starting_structure": "a calculated one from the Open Quantum Materials Database"}, "ground_state": {"method": "r²SCAN", "program": "dft", "energy_above_hull_meV_per_atom": 0, "band_gap_eV": 1.65, "magnetic_order": "antiferromagnetic"}, "notes_on_the_results": {"notes": ["With 2% less and more volume (steps of 0.02 in ln V), and the shape and atoms relaxed, in the same magnetic order, the pressure changes by +1.23 and −1.08 GPa, which is a bulk modulus of 57.7 GPa. Each 1% of volume changes a by 0.45%, b by 0.05% and c by 0.27%, and the angles too.", "The r²SCAN gap changes by −3 meV when squeezed and by −3 meV when stretched, so dE/d ln V is 0.00 eV and dE/dP is 0.0 meV per GPa. The two sides differ, so that slope is rough.", "The least direct gap changes by +4 meV when squeezed and by −11 meV when stretched, so its dE/d ln V is −0.36 eV and its dE/dP is 6.3 meV per GPa. The two sides differ, so that slope is rough.", "The integral of the spin density's size, which is 0.09 μB per atom, changes by +0.03% when squeezed and by −0.05% when stretched, so d ln m/d ln V is −0.02.", "A slope of under 1 eV in the volume is within the method's error, so even its sign is unsure.", "The remaining notes are on the crystal's structure and ground state.", "Without a U, the gap in r²SCAN of a compound with moments on an open d shell can be several times too narrow."]}, "run_times": {"this_property": ["r²SCAN relaxation in a fixed cell, 7 runs (24 atoms, 144 k-points, spin-polarised): from 46 s (4 steps) to 1.7 min (6 steps) on 16 vCPUs (AMD EPYC), summing to 8.9 min.", "r²SCAN single point with band energies, 3 runs (24 atoms, 144 k-points, bands at 85 k-points, spin-polarised): 28 to 34 s each on 16 vCPUs (AMD EPYC), summing to 92 s.", "Together these used 2.8 vCPU-hours."]}}